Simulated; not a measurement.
{"formula": "Ba2NiPt3Sb4", "space_group": "P-4m2", "property": "electric field gradients and quadrupole couplings", "method": {"name": "r²SCAN", "program": "our DFT code", "known_error": "These runs use's own PAW data, which differ from the ground state's."}, "notes": ["The gradients are for atoms at rest. Vzz is the tensor's principal value of largest size. A coupling is the size of eQVzz/h, for the isotope's tabulated quadrupole moment Q (Stone, IAEA, INDC(NDS)-0833, 2021). A site's number counts its element's sites in the structure's order.", "Spin–orbit coupling is left out, which can move the gradients at and beside Pt and Sb. In our tests it moved some heavy elements' by next to nothing, and Bi's in Bi₂Se₃ by over half."], "caution": "Some of these results are doubtful; see the notes after them.", "structure": {"cell": {"a": 4.74, "c": 10.632}, "sites": [["Ba", "2g", 0, 0.5, 0.2428], ["Ni", "1a", 0, 0, 0], ["Pt", "1b", 0.5, 0.5, 0], ["Pt", "2g", 0, 0.5, 0.6221], ["Sb", "1c", 0.5, 0.5, 0.5], ["Sb", "1d", 0, 0, 0.5], ["Sb", "2g", 0, 0.5, 0.8809]], "relaxed_in": "r²SCAN", "starting_structure": "a calculated one from the Alexandria database"}, "values": {"sites": {"Ba": {"Vzz_1e21_V_per_m2": 2.3, "asymmetry": 0.71, "isotope": "137Ba", "quadrupole_coupling_size_MHz": 13.1, "highest_NQR_line_MHz": 7.08}, "Ni": {"Vzz_1e21_V_per_m2": -0.76, "asymmetry": 0.0, "isotope": "61Ni", "quadrupole_coupling_size_MHz": 3.0, "highest_NQR_line_MHz": 1.5}, "Pt1": {"Vzz_1e21_V_per_m2": 1.79, "asymmetry": 0.0, "Vzz_axis": "along c"}, "Pt2": {"Vzz_1e21_V_per_m2": -3.31, "asymmetry": 0.03, "Vzz_axis": "along c (towards a neighbouring Sb)"}, "Sb1": {"Vzz_1e21_V_per_m2": -18.7, "asymmetry": 0.0, "isotope": "121Sb", "quadrupole_coupling_size_MHz": 246, "highest_NQR_line_MHz": 73.7}, "Sb2": {"Vzz_1e21_V_per_m2": -19.4, "asymmetry": 0.0, "isotope": "121Sb", "quadrupole_coupling_size_MHz": 254, "highest_NQR_line_MHz": 76.3}, "Sb3": {"Vzz_1e21_V_per_m2": -7.3, "asymmetry": 0.34, "isotope": "121Sb", "quadrupole_coupling_size_MHz": 95.8, "highest_NQR_line_MHz": 28.1}}}, "ground_state": {"method": "r²SCAN", "program": "our DFT code", "energy_above_hull_meV_per_atom": 22, "magnetic_order": "none"}, "notes_on_the_results": {"notes": ["At Pt1, a coarser mesh of k-points changes the gradient by 7%.", "By Löwdin's projections in our DFT code, Pt1's d orbitals hold 9.13 electrons, and dxy + dx²−y² − (dxz + dyz)/2 − dz² is −0.03, with z along the axis of Vzz; Pt2's d orbitals hold 9.08 electrons, and dxy + dx²−y² − (dxz + dyz)/2 − dz² is −0.08, with z along the axis of Vzz. These counts move charge from anions to cations, so they compare only between sites with like neighbours, and to about 0.03 electron. A positive imbalance makes Vzz more positive, but uneven p orbitals, which aren't counted, often outweigh it.", "The gradient at Pt1 and Pt2 is what is left of large parts that cancel.", "The gradient at Ni is less sure than the known error says. In our repeats of gradients over 0.3 × 10²¹ V/m² that passed our other checks, our DFT code's and VASP's sizes differed by over a quarter at 17 of 48 sites of Ni, against 4% of the sites of most other elements.", "At Ba, Ni, Sb1, Sb2 and Sb3, a coarser mesh of k-points may change the gradient by up to a quarter, or by 0.04 × 10²¹ V/m² where it is small.", "We haven't compared a gradient at Pt1 and Pt2 with measurement, so the known error doesn't cover it."]}, "run_times": {"this_property": ["Our DFT code, r²SCAN single point with electric field gradients (10 atoms, 1,620 k-points): 3.0 min on 4 vCPUs (Intel Xeon).", "Our DFT code, r²SCAN single point with electric field gradients on a coarser k-mesh as a check (10 atoms, 768 k-points): 96 s on 4 vCPUs (Intel Xeon).", "Our DFT code, r²SCAN single point (10 atoms, 384 k-points): 56 s on 4 vCPUs (AMD EPYC).", "Together these used 22 vCPU-minutes."]}}